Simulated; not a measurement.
{"formula": "GeIrTe4", "space_group": "C2/m", "property": "optical response and colour of a metal", "method": {"name": "r²SCAN+rVV10", "program": "dft", "known_error": "In our tests on 21 metals, its reflectance near 633 nm missed the measured one by 4 percentage points in the median, but by 19 to 28 in copper, TiN and AuAl₂, and in an earlier test by 38 in VN."}, "notes": ["The spectrum is that of independent particles, without local fields or spin–orbit coupling. The free electrons' damping isn't calculated, but taken as 0.1 eV. The transitions between bands are smeared by 0.1 eV, and their lifetimes, which would smooth peaks and dips, are left out.", "A reflectance is a flat surface's at normal incidence, and the colour is that of its mirror reflection in daylight. They and ε are means over polarisations. The film is free-standing and has that mean ε, and the sunlight is AM1.5G. The sphere is far smaller than the wavelength, and a value for a range is a mean over photon energy.", "Local fields would change ε most for light polarised perpendicular to its layers.", "The lowest plasmon is taken as the first energy at which ε₁ rises through zero with an ε₂ under 2, or under 5 if that zero is sharp. The strongest peak of energy loss can lie far higher. Over 8 eV ε₁ often grazes zero, so the plasmon can be many eV wide, and another zero could have counted. Its energy hasn't been tested against measurement."], "structure": {"cell": {"a": 13.037, "b": 4.036, "c": 6.915, "beta": 121.63}, "sites": [["Ge", "2a", 0, 0, 0], ["Ir", "2d", 0, 0.5, 0.5], ["Te", "4i", 0.1248, 0, 0.7772], ["Te", "4i", 0.3638, 0, 0.6803]], "relaxed_in": "r²SCAN+rVV10", "starting_structure": "a calculated one from the Alexandria database"}, "values": {"unscreened_plasma_energy_of_free_electrons_eV": 3.69, "least_unscreened_plasma_energy_over_polarisations_eV": 3.05, "polarisation_of_plasmon_and_onset": "in the direction in which the crystal conducts best", "lowest_plasmon_eV": 18.57, "interband_onset_eV": null, "reflectance_percent": {"450 nm": 52, "550 nm": 54, "633 nm": 57, "650 nm": 57}, "permittivity_at_633_nm": {"ε1": 0.9, "ε2": 24}, "interband_ε2": {"0.5 eV": 30, "0.75 eV": 26, "1 eV": 28, "1.25 eV": 29, "1.5 eV": 29, "2 eV": 23, "3 eV": 16, "5 eV": 8.1}, "colour_CIELAB": {"L*": 79, "a*": 2, "b*": 3, "C*": 3}, "sunlight_absorbed_by_an_opaque_piece_percent": 44, "daylight_through_a_10_nm_film_percent": 22, "width_of_hyperbolic_range_eV": 0.0, "absorption_of_a_small_sphere_in_water_um2_per_um3": {"400 to 700 nm": 14, "700 to 1350 nm": 4.3}, "mean_interband_ε2_from_800_to_2500_nm": 28}, "ground_state": {"method": "r²SCAN+rVV10", "program": "dft", "energy_above_hull_meV_per_atom": 50, "magnetic_order": "none"}, "notes_on_the_results": {"notes": ["The free electrons' plasma energy is 3.69 eV (4.1 at 57° from a, 3.8 along b and 3.0 at 25° from c). The plasmon is given for light polarised in the direction in which the crystal conducts best. That polarisation's ε₁ first rises through zero at 0.72 eV, but with an ε₂ of 28 that is too damped to count as a plasmon. The lowest zero that is sharp, or has little loss, is the plasmon at 18.57 eV.", "Up to 8 eV, the mean ε₂ of the transitions between bands has a local peak of 31 at 1.4 eV. For light polarised in the direction in which the crystal conducts best, the ε₂ of the transitions between bands is already over 1 at 0.3 eV, the lowest energy that is looked at, so no onset is given. A clear window, in which it stays under 1 just above the plasmon, is looked for only where the plasmon lies under 5 eV.", "At 633 nm, by axis, ε is −6.9 + 23i at 50° from a, 2.8 + 27i at 19° from c and 6.8 + 23i along b. Depending on the polarisation, the reflectance runs from 52 to 61%, a contrast of 9 points.", "The absorption of a small sphere of it in water has no strong, clear peak between 0.5 and 5 eV, but rises to 63 μm² per μm³ by 5 eV. The sphere's plasmon needs ε₁ near −3.5 and a small ε₂.", "From 1.52 eV to 2.80 eV, ε₁ is negative for one polarisation and positive for another, and that is the widest of several such stretches. But to count as hyperbolic it has to be larger in size than ε₂ in both, and no such range is 0.05 eV wide. Within that stretch it comes nearest at 1.95 eV, where ε is −6.9 + 23i at 50° from a and 6.8 + 23i along b."]}, "run_times": {"this_property": ["r²SCAN+rVV10 single point with independent-particle optics (6 atoms, 384 k-points, 96-point k-mesh for the optics, 97 bands, k·p interpolation between the k-points): 85 s on 4 vCPUs (AMD EPYC)."]}}